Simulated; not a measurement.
{"formula": "Pd2Al3", "space_group": "P-3m1", "property": "optical response and colour of a metal", "method": {"name": "r²SCAN", "program": "dft", "known_error": "In our tests on 21 metals, its reflectance near 633 nm missed the measured one by 4 percentage points in the median, but by 19 to 28 in copper, TiN and AuAl₂, and in an earlier test by 38 in VN."}, "notes": ["The spectrum is that of independent particles, without local fields or spin–orbit coupling. The free electrons' damping isn't calculated, but taken as 0.1 eV. The transitions between bands are smeared by 0.1 eV, and their lifetimes, which would smooth peaks and dips, are left out.", "A reflectance is a flat surface's at normal incidence, and the colour is that of its mirror reflection in daylight. They and ε are means over polarisations. The film is free-standing and has that mean ε, and the sunlight is AM1.5G. The sphere is far smaller than the wavelength, and a value for a range is a mean over photon energy. The dip is the lowest clear local minimum from 390 to 750 nm, and its place is only rough.", "The lowest plasmon is taken as the first energy at which ε₁ rises through zero with an ε₂ under 2, or under 5 if that zero is sharp. The strongest peak of energy loss can lie far higher. Over 8 eV ε₁ often grazes zero, so the plasmon can be many eV wide, and another zero could have counted. Its energy hasn't been tested against measurement."], "structure": {"cell": {"a": 4.223, "c": 5.149}, "sites": [["Pd", "2d", "1/3", "2/3", 0.1568], ["Al", "1a", 0, 0, 0], ["Al", "2d", "1/3", "2/3", 0.6459]], "relaxed_in": "r²SCAN", "starting_structure": "a calculated one from the Materials Project"}, "values": {"unscreened_plasma_energy_of_free_electrons_eV": 5.91, "least_unscreened_plasma_energy_over_polarisations_eV": 5.05, "polarisation_of_plasmon_and_onset": "across c", "lowest_plasmon_eV": 16.89, "interband_onset_eV": null, "reflectance_percent": {"450 nm": 39, "550 nm": 53, "633 nm": 54, "650 nm": 52}, "permittivity_at_633_nm": {"ε1": -1.2, "ε2": 18}, "dip_in_reflectance": {"wavelength_nm": 410, "reflectance_percent": 35}, "interband_ε2": {"0.5 eV": 25, "0.75 eV": 18, "1 eV": 9.3, "1.25 eV": 8.5, "1.5 eV": 12, "2 eV": 18, "3 eV": 8.6, "5 eV": 7.2}, "plasmonic_quality_−ε1/ε2_at_633_nm": 0.06, "colour_CIELAB": {"L*": 77, "a*": -2, "b*": 14, "C*": 14}, "sunlight_absorbed_by_an_opaque_piece_percent": 43, "daylight_through_a_10_nm_film_percent": 32, "width_of_hyperbolic_range_eV": 0.0, "absorption_of_a_small_sphere_in_water_um2_per_um3": {"400 to 700 nm": 21, "700 to 1350 nm": 8.4}, "mean_interband_ε2_from_800_to_2500_nm": 13}, "ground_state": {"method": "r²SCAN", "program": "dft", "energy_above_hull_meV_per_atom": 0, "magnetic_order": "none"}, "notes_on_the_results": {"notes": ["The free electrons' plasma energy is 5.91 eV (6.3 across c and 5.1 along c). The plasmon is given for light polarised across c, where the crystal conducts best. That polarisation's ε₁ first rises through zero at 1.71 eV, but with an ε₂ of 15 that is too damped to count as a plasmon. The lowest zero that is sharp, or has little loss, is the plasmon at 16.89 eV.", "Up to 8 eV, the mean ε₂ of the transitions between bands has local peaks of 18 at 1.9 eV and 14 at 3.8 eV. For light polarised across c, the ε₂ of the transitions between bands is already over 1 at 0.3 eV, the lowest energy that is looked at, so no onset is given. A clear window, in which it stays under 1 just above the plasmon, is looked for only where the plasmon lies under 5 eV.", "At 633 nm, by axis, ε is −2.6 + 19i across c and 1.7 + 18i along c. Depending on the polarisation, it reflects 56% across c and 50% along c, a contrast of 5 points by the unrounded values.", "Between 0.5 and 5 eV, a small sphere of it in water absorbs with its most prominent peak at 2.68 eV, where its cross-section for each volume is 29 μm² per μm³ and ε is −1.0 + 7.7i for the polarisation that absorbs most. By 5 eV that cross-section has risen further, to 71. The sphere's plasmon needs ε₁ near −3.5 and a small ε₂.", "From 1.85 eV to 2.78 eV, ε₁ is negative for one polarisation and positive for another, and that is the widest of several such stretches. But to count as hyperbolic it has to be larger in size than ε₂ in both, and no such range is 0.05 eV wide. Within that stretch it comes nearest at 2.61 eV, where ε is −1.8 + 8.0i across c and 2.6 + 12i along c."]}, "run_times": {"this_property": ["r²SCAN single point with independent-particle optics (5 atoms, 900 k-points, 35 empty bands): 23 min on 4 vCPUs (AMD EPYC)."]}}